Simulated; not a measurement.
{"material": "GaN with B on 4.17% of the cation sites, as a (0001) film at +2% biaxial strain", "wanted": "its permittivity, stiffness and piezoelectric constants", "series": ["GaN with 2 B on cation sites, in a cell of 48 formula units, as a film: the strain changes", "GaN with n B on cation sites, in a cell of 48 formula units, as a film at +2% strain: the number n changes"], "method": "Plane-wave PAW DFT in our DFT code, at 0 K, in a neutral periodic cell of 48 formula units, Ga46B2N48, with a smooth cutoff centred at 570 eV (510 in HSE06). Structures were searched with the learned potential PET-MAD, and relaxed on the forces of r²SCAN+rVV10. The cations are in one fixed quasi-random arrangement. The film is a bulk cell with no surfaces, whose plane is held at this strain from the same composition's stress-free wurtzite phase (positive is tensile). Its height is free. Values in r²SCAN, PBEsol and LDA are each relaxed again in that functional, on its own lattice. Gaps are between the last filled and the first empty level on four k-points that include Γ, after a search for lower electronic states, and HSE06's are on the r²SCAN+rVV10 structures. Optical permittivities and Born charges are by perturbation theory, on k-points that our DFT code refines. The ions' harmonic response, the stiffness and the Berry phases are by finite differences on a shifted 2×2×2 k-mesh.", "definitions": "Permittivities are relative and at fixed strain, stiffnesses are at fixed field, and piezoelectric constants are the proper ones. All are those of one domain, with no part from moving walls, hopping defects or a change of phase. Axis 3 is c, from a cation to the anion that it bonds along c, and the tensors are averaged about it. d33f = e33/C33 and e31f = e31 − e33·C13/C33 are a clamped film's, kt² = e33²/(e33² + ε₀·ε33·C33), and the sound speed is the longitudinal one at open circuit. Stiffnesses are the slopes of the stress in the strained state, and C13 is that of σ3. The effective polar frequency is that at which one vibration with all the Born charges' strength would give the ions' part of the permittivity. The shifts are means along axis 3, for a field or a strain along it, and linearity is tested only there. Coordinations are Hoppe's effective ones.", "known_errors": ["Mean errors of r²SCAN+rVV10 against measurements at room temperature, with marks that were set beforehand: undoped wurtzites' stiffness, 5% on 15 values (mark 10%); undoped wurtzites' piezoelectric constants, 17% on 6 values (mark 20%); undoped wurtzites' static permittivity, 8% on 5 values (mark 15%); d33 in wurtzite alloys other than AlScN, 57% on 4 values (mark 30%), which misses; their gain in d33, 37% on 6 changes with doping (mark 50%); wurtzites' optical permittivity, 12% on 11 values (mark 10%) and 37% on 5 changes with doping (mark 50%), which misses.", "For GaN alone, the sizes were off by these amounts: static permittivity +0 to +1% (2 values); stiffness −2 to +5% (5 values); optical permittivity +1% (1 value).", "Most alloys' measured values are films' or resonators', and laboratories differ by up to about half, so that error may not all be the method's. Strained films, GaN's piezoelectric constants and hosts other than AlN, GaN and ZnO weren't checked against measurements.", "Against denser k-meshes, in three alloys, the semilocal permittivities, stiffnesses and e33 moved by 0.2% at most, and the shears' e by under 2%.", "In 8 polar cells VASP, along our DFT code's patterns of shifts, differed on average by 12.6% in the ions' part of ε33, 1.2% in e33 and 0.3% in C33.", "In 12 nitride alloys, the standard deviation between two or three quasi-random arrangements was 0 to 8% in e33, 1 to 12% in d33f and 0 to 5% in ε33."], "phases": {"wurtzite": {"static_permittivity_33": {"r²SCAN+rVV10": 10.85, "r²SCAN": 10.92, "PBEsol": 11.51, "LDA": 11.0}, "static_permittivity_11": {"r²SCAN+rVV10": 10.39, "r²SCAN": 10.49, "PBEsol": 10.94, "LDA": 10.48}, "optical_permittivity_33": {"r²SCAN+rVV10": 5.56, "r²SCAN": 5.56, "PBEsol": 6.07, "LDA": 5.85}, "optical_permittivity_11": {"r²SCAN+rVV10": 5.56, "r²SCAN": 5.56, "PBEsol": 6.05, "LDA": 5.84}, "e33_C_per_m2": {"r²SCAN+rVV10": 0.99, "r²SCAN": 0.93, "PBEsol": 0.96, "LDA": 1.02}, "e31_C_per_m2": {"r²SCAN+rVV10": -0.23, "r²SCAN": -0.19, "PBEsol": -0.22, "LDA": -0.26}, "e15_C_per_m2": {"r²SCAN+rVV10": -0.16, "r²SCAN": -0.12, "PBEsol": -0.16, "LDA": -0.19}, "d33f_pm_per_V": {"r²SCAN+rVV10": 2.65, "r²SCAN": 2.51, "PBEsol": 2.71, "LDA": 2.69}, "e31f_C_per_m2": {"r²SCAN+rVV10": -0.47, "r²SCAN": -0.41, "PBEsol": -0.46, "LDA": -0.51}, "thickness_coupling_kt2_percent": {"r²SCAN+rVV10": 2.7, "r²SCAN": 2.4, "PBEsol": 2.5, "LDA": 2.7}, "C33_GPa": {"r²SCAN+rVV10": 374, "r²SCAN": 370, "PBEsol": 354, "LDA": 379}, "C11_GPa": {"r²SCAN+rVV10": 336, "r²SCAN": 332, "PBEsol": 317, "LDA": 338}, "C12_GPa": {"r²SCAN+rVV10": 107, "r²SCAN": 103, "PBEsol": 99, "LDA": 108}, "C13_GPa": {"r²SCAN+rVV10": 92, "r²SCAN": 89, "PBEsol": 87, "LDA": 93}, "C44_GPa": {"r²SCAN+rVV10": 103, "r²SCAN": 103, "PBEsol": 97, "LDA": 102}, "sound_speed_along_c_km_per_s": {"r²SCAN+rVV10": 8.04, "r²SCAN": 8.01, "PBEsol": 7.84, "LDA": 8.01}, "gap_eV": {"r²SCAN+rVV10": 2.24, "r²SCAN": 2.24, "PBEsol": 1.78, "LDA": 2.03, "HSE06": 3.13}, "lattice_constants_A": {"r²SCAN+rVV10": [3.214, 5.085], "r²SCAN": [3.221, 5.096], "PBEsol": [3.219, 5.095], "LDA": [3.189, 5.051]}, "what_explains_them_in_r²SCAN+rVV10": {"c_over_a": 1.582, "mean_u": 0.3811, "least_and_most_buckling_of_a_column_A": [0.58, 0.76], "volume_per_cation_site_A3": 22.74, "density_g_per_cm3": 5.935, "by_element": {"Ga": {"coordination": 4.0, "bond_A": 1.961, "bader_charge_e": 1.66, "born_charge_11_33_e": [2.66, 2.78], "shift_against_N_pm_per_MV_per_cm": 0.24, "shift_against_N_pm_per_percent_of_strain": 0.95}, "B": {"coordination": 4.0, "bond_A": 1.673, "bader_charge_e": 2.18, "born_charge_11_33_e": [2.45, 2.36], "shift_against_N_pm_per_MV_per_cm": 0.19, "shift_against_N_pm_per_percent_of_strain": -0.01}, "N": {"coordination": 3.8, "bond_A": 1.935, "bader_charge_e": -1.68, "born_charge_11_33_e": [-2.65, -2.76]}}, "mean_stress_in_the_plane_GPa": 8.5, "effective_polar_frequency_11_33_per_cm": [528, 525], "ions'_part_of_the_permittivity_33": {"linear": 5.28, "between fields of ±1 MV/cm": 5.28}, "with_the_ions_clamped": {"e33_C_per_m2": -0.79, "C33_GPa": 447}, "ions'_part_of_e33_C_per_m2": {"linear": 1.78, "between strains of ±0.5%": 1.78}}}}, "changes": {"from": "GaN with B on 4.17% of the cation sites, as a (0001) film at 0% biaxial strain", "the wurtzite phase's static permittivity along c": {"r²SCAN+rVV10": 0.21, "r²SCAN": 0.19, "PBEsol": 0.26, "LDA": 0.24, "methods_agree_on_the_sign": "yes"}, "the wurtzite phase's e33, in C/m²": {"r²SCAN+rVV10": 0.25, "r²SCAN": 0.26, "PBEsol": 0.25, "LDA": 0.24, "methods_agree_on_the_sign": "yes"}, "the wurtzite phase's d33 with its plane clamped, in pm/V": {"r²SCAN+rVV10": 0.87, "r²SCAN": 0.86, "PBEsol": 0.9, "LDA": 0.84, "methods_agree_on_the_sign": "yes"}, "the wurtzite phase's thickness coupling kt², in %": {"r²SCAN+rVV10": 1.3, "r²SCAN": 1.2, "PBEsol": 1.2, "LDA": 1.2, "methods_agree_on_the_sign": "yes"}, "the wurtzite phase's C33, in GPa": {"r²SCAN+rVV10": -40, "r²SCAN": -39, "PBEsol": -38, "LDA": -41, "methods_agree_on_the_sign": "yes"}}, "r²SCAN+rVV10_structure_of_the_wurtzite_phase": {"cell_A": [[9.641, 0.0, 0.0], [0.0, 11.133, 0.0], [0.0, 0.0, 10.169]], "fractional_positions": {"Ga": "0.0005 0.9982 0.0003; 0.1683 0.2477 0.0002; 0.9977 0.1661 0.2495; 0.1674 0.4144 0.2506; 0.0044 0.0007 0.4998; 0.1690 0.2424 0.5000; 0.9992 0.1664 0.7510; 0.1669 0.4155 0.7501; 0.0005 0.5003 0.0001; 0.1672 0.7521 0.0001; 0.9959 0.6665 0.2504; 0.1717 0.9188 0.2556; 0.0026 0.5005 0.5005; 0.1721 0.7549 0.5000; 0.9993 0.6680 0.7499; 0.1694 0.9183 0.7430; 0.3345 0.9988 0.9978; 0.4991 0.2498 0.0002; 0.3356 0.1604 0.2552; 0.5014 0.4221 0.2506; 0.4979 0.2440 0.5001; 0.3339 0.1634 0.7436; 0.5015 0.4172 0.7499; 0.3334 0.5000 0.9997; 0.5045 0.7494 0.0051; 0.3386 0.6655 0.2496; 0.5002 0.9145 0.2555; 0.3332 0.4987 0.5010; 0.4974 0.7536 0.4932; 0.3349 0.6673 0.7504; 0.4977 0.9163 0.7425; 0.6652 0.9990 0.9994; 0.8325 0.2516 0.0005; 0.6665 0.1678 0.2499; 0.8309 0.4244 0.2506; 0.6613 0.0013 0.5004; 0.8332 0.2517 0.5002; 0.6668 0.1668 0.7506; 0.8317 0.4188 0.7498; 0.6660 0.5057 0.0060; 0.8283 0.7473 0.0057; 0.8279 0.9115 0.2505; 0.6644 0.5032 0.4933; 0.8308 0.7489 0.4934; 0.6661 0.6672 0.7477; 0.8329 0.9148 0.7496", "B": "0.3338 0.9999 0.5029; 0.6655 0.6680 0.2541", "N": "0.9988 0.9957 0.1931; 0.1690 0.2460 0.1927; 0.9986 0.1665 0.4402; 0.1685 0.4118 0.4418; 0.9991 0.9998 0.6906; 0.1664 0.2487 0.6907; 0.9992 0.1662 0.9426; 0.1668 0.4154 0.9415; 0.0016 0.5001 0.1912; 0.1673 0.7518 0.1927; 0.0035 0.6696 0.4410; 0.1901 0.9287 0.4492; 0.0005 0.5005 0.6918; 0.1675 0.7499 0.6910; 0.9987 0.6683 0.9430; 0.1681 0.9179 0.9356; 0.3367 0.9965 0.1870; 0.4993 0.2523 0.1927; 0.3340 0.1419 0.4489; 0.4980 0.4129 0.4410; 0.3340 0.9996 0.6645; 0.5004 0.2501 0.6908; 0.3343 0.1646 0.9362; 0.5022 0.4176 0.9427; 0.3325 0.4998 0.1904; 0.5226 0.7406 0.2003; 0.3331 0.6652 0.4399; 0.4775 0.9282 0.4483; 0.3335 0.4999 0.6923; 0.5009 0.7492 0.6848; 0.3353 0.6680 0.9431; 0.4993 0.9149 0.9364; 0.6646 0.0000 0.1918; 0.8314 0.2549 0.1916; 0.6674 0.1671 0.4407; 0.8337 0.4193 0.4411; 0.6668 0.0000 0.6910; 0.8332 0.2513 0.6917; 0.6665 0.1664 0.9418; 0.8309 0.4192 0.9425; 0.6654 0.5248 0.2001; 0.8098 0.7379 0.1996; 0.6637 0.6696 0.4152; 0.8325 0.9174 0.4412; 0.6659 0.5019 0.6856; 0.8320 0.7490 0.6858; 0.6659 0.6672 0.9368; 0.8328 0.9142 0.9427"}}, "run_times": ["one phase's search with PET-MAD, and its r²SCAN+rVV10 relaxations in our DFT code (96 atoms): 129 s on 4 vCPUs (AMD EPYC).", "one phase's search with PET-MAD, and its r²SCAN+rVV10 relaxations in our DFT code (96 atoms): 105 s on 8 vCPUs (AMD EPYC).", "one phase's r²SCAN+rVV10 relaxations in our DFT code as a clamped film, with starts and steps from PET-MAD (96 atoms): 98 s on 8 vCPUs (Intel Xeon).", "r²SCAN+rVV10 relaxations and responses to fields and strains, for 1 phase, in our DFT code (96 atoms): 115 s on one H200.", "the phases relaxed again in r²SCAN, in our DFT code, with steps from PET-MAD (96 atoms): 101 s on 8 vCPUs (AMD EPYC).", "r²SCAN relaxations and responses to fields and strains, for 1 phase, in our DFT code (96 atoms): 86 s on one H200.", "the phases relaxed again in PBEsol, in our DFT code, with steps from PET-MAD (96 atoms): 75 s on 8 vCPUs (AMD EPYC).", "PBEsol relaxations and responses to fields and strains, for 1 phase, in our DFT code (96 atoms): 59 s on one H200.", "the phases relaxed again in LDA, in our DFT code, with steps from PET-MAD (96 atoms): 73 s on 8 vCPUs (AMD EPYC).", "LDA relaxations and responses to fields and strains, for 1 phase, in our DFT code (96 atoms): 62 s on one H200.", "HSE06 single points in our DFT code, with a search for lower electronic states (96 atoms): 11 s on one H200."]}